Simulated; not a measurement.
{"formula": "Hf3SnO8", "space_group": "P2", "property": "band gap under pressure", "method": {"name": "r²SCAN, from cells of slightly less and more volume with the shape and atoms relaxed, at 0 K", "program": "dft", "known_error": "In our tests of r²SCAN on nine mostly stiff crystals without moments, the gap's dE/d ln V was on average 1.0 eV from the measured one and its dE/dP 7 meV per GPa, though a soft crystal's error per GPa can be many times that."}, "notes": ["The slopes leave out spin–orbit coupling, which can change them.", "The remaining notes are on the crystal's structure and ground state.", "The gap in r²SCAN is typically 20 to 30% too narrow, by our tests."], "structure": {"cell": {"a": 4.882, "b": 5.728, "c": 5.217, "beta": 90.51}, "sites": [["Hf", "1a", 0, 0, 0], ["Hf", "1b", 0, 0.6424, 0.5], ["Hf", "1c", 0.5, 0.4998, 0], ["Sn", "1d", 0.5, 0.1474, 0.5], ["O", "2e", 0.2208, 0.7115, 0.83], ["O", "2e", 0.231, 0.9239, 0.329], ["O", "2e", 0.2729, 0.4225, 0.3251], ["O", "2e", 0.2752, 0.2105, 0.8249]], "relaxed_in": "r²SCAN", "starting_structure": "a calculated one from the Materials Project"}, "values": {"gap_slope_with_pressure_meV_per_GPa": 43.2, "gap_slope_with_log_volume_eV": -8.06, "least_direct_gap_slope_with_log_volume_eV": -7.72, "hydrostatic_bulk_modulus_GPa": 186}, "ground_state": {"method": "r²SCAN", "program": "dft", "energy_above_hull_meV_per_atom": 34, "band_gap_eV": 4.41, "band_gap_with_spin_orbit_eV": 4.41, "magnetic_order": "none"}, "notes_on_the_results": {"notes": ["With 2% less and more volume (steps of 0.02 in ln V), and the shape and atoms relaxed, the pressure changes by +3.73 and −3.73 GPa, which is a bulk modulus of 186 GPa. Each 1% of volume changes a by 0.12%, b by 0.51% and c by 0.38%, and the angles too.", "The r²SCAN gap changes by +161 meV when squeezed and by −161 meV when stretched, so dE/d ln V is −8.06 eV and dE/dP is 43.2 meV per GPa.", "The least direct gap changes by +154 meV when squeezed and by −154 meV when stretched, so its dE/d ln V is −7.72 eV and its dE/dP is 41.4 meV per GPa."]}, "run_times": {"this_property": ["r²SCAN relaxation in a fixed cell, 9 runs (12 atoms, 256 k-points): from 21 s (3 steps) to 32 s (5 steps) on 16 vCPUs (AMD EPYC), summing to 4.0 min.", "r²SCAN single point with band energies, 3 runs (12 atoms, 72 k-points): from 15 s (bands at 46 k-points) to 19 s (bands at 70 k-points) on 4 vCPUs (AMD EPYC), summing to 49 s.", "Together these used 67 vCPU-minutes."]}}